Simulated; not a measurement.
{"title": "A matched pair for the selective deposition of Mo: MoCl₅, with aniline as the inhibitor, on Mo(110) and on hydroxylated Si₃N₄", "precursor": "MoCl₅ [molybdenum pentachloride]", "inhibitor": "aniline", "co-reactant": "H₂ [hydrogen]", "series": ["Selective deposition: MoCl₅ [molybdenum pentachloride], after each inhibitor, on two surfaces. The first is bare Mo(110), and the second is β-Si₃N₄(0001) with 6.0 OH and 6.0 NH per nm²", "Selective deposition: MoCl₅ [molybdenum pentachloride], after aniline, on two surfaces. The first is bare Mo(110), and the second is each member in turn"], "method": "Plane-wave PAW DFT, on periodic slabs. Learned potentials quenched any glass and proposed the poses and paths, and r²SCAN+rVV10 refined the lowest, so it gives the structures, bond lengths and charges. The other functionals' energies are single points on those structures, with hybrids only where the slab has a gap. A lower pose or path may exist, and only a few sorts of first reaction were searched. On a layer those were up to three sorts at what is left of the surface, and one attack on the inhibitor.", "known_errors": "Such calculations failed our test of whether they predict a measured selectivity. A kinetic rule, which we fixed beforehand, turned their energies into a call of growth on one surface, on the other, or with no selectivity. It was right for 22 of 50 published cases (44%), where always saying “no selectivity” is right for 25. Of the 25 selective cases it got 6 and had 3 backwards, and it called 9 of the other 25 selective. Where all the functionals agreed it was right for 19 of 38. On 24 further cases it got 11, as does that same guess. This tests the slabs, the energies and that rule together, and says nothing of any one energy's accuracy. The simpler comparisons of rates that are given here weren't tested themselves, and neither they nor the methods' agreement should be read as a forecast of whether or where a film grows. Each surface is one small, ideal patch, which is taken to stay as it is. A rate is that of the most reactive site that was found, however scarce, so a face with few such sites can seem as reactive as one with many. Steps, grain boundaries, dirt, later reactions, the precursor's decomposition in the gas and the growth of nuclei are left out, so a ratio of first steps' rates isn't a film's selectivity. This method's transition states missed our check against measurements: r²SCAN+rVV10 put 18 of 19, mostly of small molecules on silicon and metals, lower against the gas than experiments do, and was off by 0.38 eV on average (76% of their mean size, or 3.7 decades in a rate at 250 °C), and rev-vdW-DF2 by 0.30 eV (59%). A second check judged r²SCAN+rVV10's mean errors by pass marks that we fixed beforehand. Its measurements are mostly of small molecules, and its desorptions mostly of weakly bound ones, near 200 K. The 55 free-energy barriers to desorption from metals were 22% off, mostly too high, which passes, but is no better than guessing one value for all (rev-vdW-DF2 was 30% off, mostly too low, and misses). Without Au and Ag r²SCAN+rVV10's error is 32%, which would miss. The 31 on bare oxides and graphite were 18% off, which passes (rev-vdW-DF2 was 29% off, and misses). The 20 prefactors of desorption were 1.5 decades off, mostly too high, which only just passes, but is no better than guessing one value for all. The 16 free-energy barriers to a first reaction on metals were 26% off, mostly too low, which misses (rev-vdW-DF2 was 26% off, mostly too low, and misses). The 14 free-energy barriers to a layer's decomposition on metals were 51% off, mostly too high, which misses, and is no better than guessing one value for all (rev-vdW-DF2 was 50% off, and misses). The worst was four times too high, in a perfect layer that left its fragments no free site, and 3 more layers gave no value. The 10 chances that a precursor reacts at a collision were 4.2 decades off, too high in 8, which misses, and is no better than guessing one value for all (rev-vdW-DF2 was 4.0 decades off, too high in 8, and misses). About half of those references are our estimates from the dose that saturates a face, whereas the calculation is for its best site. The 12 chances that H₂ or CH₄ reacts at a collision with a metal were 1.6 decades off, too high in 12, which passes (rev-vdW-DF2 was 1.0 decades off, too high in 10, and passes). The 43 full layers' densities were 27% off, which misses. On metals the outcome was right for 42 of 43 molecules that react on heating, and 18 of 27 that leave whole, which misses. Another 5 of its slowest cases hadn't ended. No rate was checked for a precursor of Mo, Ru or Hf, on a native oxide, or for any precursor on a layer. The hydroxylated Si₃N₄ slab isn't in its lowest form. The values here count from the slab as it was prepared, unless they say otherwise.", "definitions": "Energies are electronic ones, in eV, with no zero-point term. A binding energy, a top and a reaction energy count from the surface and the molecule apart, and are negative where they lie lower. A reaction's top is its highest saddle, or what stands in for one, and its products may lie higher still. Its barrier is that top above the whole molecule's bound state, as it's given. No barrier was searched between that state and the gas or a path's start, so the desorption barrier is taken as the binding's size. A reaction's values are those of the site where its path was followed, and its product may lie lower at another. A table of the fastest reaction's rates takes each method's own fastest at each temperature. But on a layer each reaction's way in from the gas was followed too, and gives the top where it's the harder step. A layer's loss counts from the intact layer, with any co-reactant apart. It's that of one of the better-held molecules, so a weaker one may go sooner, and the last ones later. A method that has no value for it is given r²SCAN+rVV10's in the fates. Those and the uptakes are a freshly dosed layer's, before any co-reactant. A star marks what is bound to the surface, and ·H a molecule or ligand that has taken up a hydrogen.", "rates": {"about": "Rates are by transition-state theory, from each named method's energies on r²SCAN+rVV10's structures, with a value for each temperature. The spread is the range of the methods' logarithms. rev-vdW-DF2 and optB88-vdW are close kin, so their agreement shows little. Gases are ideal, with their translation, rigid rotation, symmetry number and spin. Calculated vibrations are r²SCAN+rVV10's harmonic ones, of the whole molecule and of the surface's light atoms that it engages. A small imaginary one counts as real, and any under 50 cm⁻¹ is raised to that. Vibrations from the clean face are r²SCAN+rVV10's harmonic ones for the same sort of state without the inhibitor, so they leave out any entropy that crowding takes. Estimated vibrations come from a rule of ours, which turns a gas's rigid motions into soft vibrations and is fitted to calculated ones, so their prefactors are only typical ones. On 919 calculated states, most of them outside that fit, it misses the free energy's thermal part by 12% on average (about 13-fold in a rate at 280 °C), and by far more with bulky ligands, so it's shifted to match a like calculated state where there is one. Every site is taken to cover 0.2 nm², to match the calculated one, to ignore its neighbours and to trap each molecule that strikes it while it's empty. Desorption follows from that by detailed balance. “At once” marks a constant over kT/h, about 10¹³ s⁻¹, where this theory fails and no spread is given. A reaction's rate is how fast an unreacted site is converted for good, if that were its only reaction. A product can fall back until its by-product leaves, or until a further step uses it up, which is assumed to take a second. Only the time that a site spends unreacted is counted, so a rate can exceed that step's. A reaction with no barrier, whose product lies below the bound molecule, is taken straight from the gas, with no wait as that molecule, so its rate is an upper limit. A layer's group that leaves as a molecule counts as lost only once it's in the gas. An H atom that splits off an arriving molecule on a metal is assumed not to return. The rate includes the wait for a molecule, so it can't exceed the collisions, and methods that all reach that limit may still differ on the barrier. Tunnelling, other conformers and a weakly bound molecule's free gliding are left out, so the spread isn't the whole error. These are single steps on an ideal face, and not rates of growth.", "celsius": [250, 400, 550], "pressures_Pa": {"precursor": 10, "inhibitor": 100, "co-reactant": 100}}, "surfaces": {"Mo(110)": {"is": "bare Mo(110)", "work_function_eV": {"r²SCAN+rVV10": 4.74}}, "hydroxylated Si₃N₄": {"is": "β-Si₃N₄(0001) with 6.0 OH and 6.0 NH per nm²", "note": "The crystal's own narrow channels run straight through the slab, to its held back. Its lowest empty level lies at its back.", "slab's_band_edges_from_the_vacuum_eV": {"r²SCAN+rVV10": {"highest_filled": -6.61, "lowest_empty": -1.92}, "HSE06-D3(BJ)": {"highest_filled": -7.25, "lowest_empty": -2.17}}}}, "precursor_on_the_clean_surfaces": {"Mo(110)": {"cell": "1.12 nm², 64 atoms before the gas, 3×3 k-points and 510 eV", "doubts": ["Some of these results are doubtful; see the notes after them."], "whole_molecule": {"held_by": "4 bonds between its Mo and the face's Mo and 8 bonds between its Cl and the face's Mo", "shortest_distances_Å": {"its Mo to the face's Mo": 2.58, "its Cl to the face's Mo": 2.41}, "its_most_stretched_bond": "Mo–Cl, by 16%", "bader_charge_of_the_bound_molecule_e": -1.8, "binding_energy_eV": {"r²SCAN+rVV10": -6.78, "rev-vdW-DF2": -6.31, "optB88-vdW": -6.23, "spread": "0.55 eV (8%)"}, "vibrations": "calculated", "desorption": {"log10_prefactor_per_second_at_400_C": 17.4, "log10_rate_constant_per_second": {"r²SCAN+rVV10": [-46.6, -32.3, -23.3], "rev-vdW-DF2": [-42.0, -28.8, -20.4], "optB88-vdW": [-41.3, -28.2, -19.9], "spread": [5.3, 4.1, 3.4]}}}, "fastest_reaction_by_r²SCAN+rVV10_at_400_C": {"equation": "MoCl₅ → MoCl₄* + Cl*", "doubts": ["Some of these results are doubtful; see the notes after them."], "sort": "scission of its Mo–Cl bond", "bader_charge_of_the_gas's_atoms_at_its_end_e": -2.19, "reaction_energy_eV": {"r²SCAN+rVV10": -7.56, "rev-vdW-DF2": -6.98, "optB88-vdW": -6.85, "spread": "0.71 eV (9%)"}, "vibrations": "calculated", "notes_on_the_results": {"doubts": ["No barrier was found on the path to its product, so its rate is an upper limit."]}}, "log10_rate_of_the_fastest_reaction_per_site_per_second": {"r²SCAN+rVV10": [4.1, 4.1, 4.0], "rev-vdW-DF2": [4.1, 4.1, 4.0], "optB88-vdW": [4.1, 4.1, 4.0], "spread": [0.0, 0.0, 0.0]}, "notes_on_the_results": {"doubts": ["The search for poses also met a reacted state (MoCl₅ → MoCl₃* + Cl* + Cl*) at about -7.7 eV in r²SCAN+rVV10, below the bound molecule and every product on the surface that is given. No path to it is given, so the molecule may be held more firmly than these values and rates suggest."]}}, "hydroxylated Si₃N₄": {"cell": "1.50 nm², 150 atoms before the gas, 1×1 k-points and 540 eV", "doubts": ["Some of these results are doubtful; see the notes after them."], "whole_molecule": {"held_by": "1 bond between its Mo and the face's O and 5 hydrogen bonds between its Cl and the face's H", "shortest_distances_Å": {"its Mo to the face's O": 1.87, "its Cl to the face's H": 2.06}, "its_most_stretched_bond": "Mo–Cl, by 9%", "bader_charge_of_the_bound_molecule_e": -0.36, "binding_energy_eV": {"r²SCAN+rVV10": -1.74, "rev-vdW-DF2": -1.49, "optB88-vdW": -1.75, "HSE06-D3(BJ)": -1.89, "spread": "0.40 eV (23%)"}, "vibrations": "calculated", "desorption": {"log10_prefactor_per_second_at_400_C": 18.0, "log10_rate_constant_per_second": {"r²SCAN+rVV10": [2.3, 5.9, 8.1], "rev-vdW-DF2": [4.8, 7.8, 9.6], "optB88-vdW": [2.3, 5.8, 8.0], "HSE06-D3(BJ)": [1.0, 4.8, 7.2], "spread": [3.8, 3.0, 2.4]}}}, "fastest_reaction_by_r²SCAN+rVV10_at_400_C": {"equation": "O–H* + MoCl₅ → O–MoCl₄* + HCl", "doubts": ["Its top is the highest structure on the lowest way through all that DFT's search calculated, and may be no true saddle.", "Some of these results are doubtful; see the notes after them."], "sort": "exchange of its Cl with the face's O–H", "lengths_at_its_top_Å": {"O–H, parting": 3.96, "H–Cl, forming": 1.48, "Mo–O, forming": 1.82}, "barrier_eV": {"r²SCAN+rVV10": 1.44, "rev-vdW-DF2": 1.31, "optB88-vdW": 1.37, "HSE06-D3(BJ)": 1.41, "spread": "0.13 eV (9%)"}, "top_eV": {"r²SCAN+rVV10": -0.3, "rev-vdW-DF2": -0.18, "optB88-vdW": -0.38, "HSE06-D3(BJ)": -0.48, "spread": "0.30 eV (100%)"}, "reaction_energy_with_the_by_product_in_the_gas_eV": {"r²SCAN+rVV10": -0.41, "rev-vdW-DF2": -0.28, "optB88-vdW": -0.49, "HSE06-D3(BJ)": -0.63, "spread": "0.35 eV (85%)"}, "desorption_barrier_of_the_by_product_eV": {"r²SCAN+rVV10": 0.38, "rev-vdW-DF2": 0.35, "optB88-vdW": 0.4, "HSE06-D3(BJ)": 0.4, "spread": "0.05 eV (13%)"}, "vibrations": "calculated", "log10_prefactor_per_second_at_400_C": 13.7, "notes_on_the_results": {"doubts": ["An approximate top stands in for its transition state, so its rate is rough."]}}, "log10_rate_of_the_fastest_reaction_per_site_per_second": {"r²SCAN+rVV10": [1.8, 2.7, 2.1], "rev-vdW-DF2": [2.3, 1.8, 1.4], "optB88-vdW": [2.5, 3.2, 2.6], "HSE06-D3(BJ)": [2.1, 3.7, 3.1], "spread": [0.7, 1.9, 1.7]}, "notes_on_the_results": {"doubts": ["2 of the face's protons moved to, or well towards, another atom under the bound molecule. The binding includes that, and no barrier to it was searched for."]}}}, "inhibitor_on_the_clean_surfaces": {"Mo(110)": {"cell": "1.12 nm², 64 atoms before the gas, 3×3 k-points and 510 eV", "whole_molecule": {"held_by": "10 bonds between its C and the face's Mo and 1 bond between its N and the face's Mo", "shortest_distances_Å": {"its C to the face's Mo": 2.2, "its N to the face's Mo": 2.3}, "its_most_stretched_bond": "C–C, by 5%", "bader_charge_of_the_bound_molecule_e": -0.97, "binding_energy_eV": {"r²SCAN+rVV10": -3.47, "rev-vdW-DF2": -3.16, "optB88-vdW": -2.94, "spread": "0.53 eV (15%)"}, "vibrations": "calculated", "desorption": {"log10_prefactor_per_second_at_400_C": 18.8, "log10_rate_constant_per_second": {"r²SCAN+rVV10": [-14.3, -6.9, -2.2], "rev-vdW-DF2": [-11.3, -4.6, -0.3], "optB88-vdW": [-9.2, -2.9, 1.0], "spread": [5.1, 4.0, 3.2]}}}, "fastest_reaction_by_r²SCAN+rVV10_at_400_C": {"equation": "aniline → NHPh* + H*, by N–H scission", "doubts": ["Some of these results are doubtful; see the notes after them."], "sort": "scission of its N–H bond", "lengths_at_its_top_Å": {"N–H, parting": 1.4}, "bader_charge_of_the_gas's_atoms_at_its_end_e": -1.69, "barrier_eV": {"r²SCAN+rVV10": 0.92, "rev-vdW-DF2": 0.9, "optB88-vdW": 0.92, "spread": "0.02 eV (2%)"}, "top_eV": {"r²SCAN+rVV10": -2.55, "rev-vdW-DF2": -2.26, "optB88-vdW": -2.02, "spread": "0.53 eV (21%)"}, "reaction_energy_eV": {"r²SCAN+rVV10": -3.72, "rev-vdW-DF2": -3.34, "optB88-vdW": -3.16, "spread": "0.56 eV (15%)"}, "vibrations": "calculated", "log10_prefactor_per_second_at_400_C": 13.5, "notes_on_the_results": {"doubts": ["By r²SCAN+rVV10 at 400 °C its H could return within a second, so its rate holds only if that H is carried off.", "Its reaction energy is that of a lower form of the product, to which no way was calculated."]}}, "log10_rate_of_the_fastest_reaction_per_site_per_second": {"r²SCAN+rVV10": [5.3, 5.3, 5.3], "rev-vdW-DF2": [5.3, 5.3, 5.3], "optB88-vdW": [5.3, 5.3, 5.3], "spread": [0.0, 0.0, 0.0]}, "other_reactions": [{"equation": "aniline → C₆H₆N* + H*, by C–H scission", "r²SCAN+rVV10": {"reaction_energy_eV": -3.48}}]}, "hydroxylated Si₃N₄": {"cell": "1.50 nm², 150 atoms before the gas, 1×1 k-points and 540 eV", "whole_molecule": {"held_by": "1 hydrogen bond between its H and the face's O", "shortest_distances_Å": {"its H to the face's O": 2.05}, "bader_charge_of_the_bound_molecule_e": 0.04, "binding_energy_eV": {"r²SCAN+rVV10": -0.78, "rev-vdW-DF2": -0.7, "optB88-vdW": -0.86, "HSE06-D3(BJ)": -0.83, "ωB97M-V": -0.8, "spread": "0.16 eV (21%)"}, "vibrations": "calculated", "desorption": {"log10_prefactor_per_second_at_400_C": 16.8, "log10_rate_constant_per_second": {"r²SCAN+rVV10": [10.7, 12.1, 12.9], "rev-vdW-DF2": [11.5, 12.7, "at once"], "optB88-vdW": [9.9, 11.5, 12.4], "HSE06-D3(BJ)": [10.2, 11.7, 12.6], "ωB97M-V": [10.5, 11.9, 12.8], "spread": [1.6, 1.2, null]}}}, "fastest_reaction_by_r²SCAN+rVV10_at_400_C": {"equation": "OH* + aniline → NHPh* + H₂O", "sort": "condensation of its N–H with the face's O–H group", "lengths_at_its_top_Å": {"N–H, parting": 1.06, "Si–O, parting": 2.49, "H–O, forming": 1.53, "Si–N, forming": 2.0}, "barrier_eV": {"r²SCAN+rVV10": 2.6, "rev-vdW-DF2": 2.48, "optB88-vdW": 2.51, "HSE06-D3(BJ)": 2.64, "ωB97M-V": 2.62, "spread": "0.16 eV (6%)"}, "top_eV": {"r²SCAN+rVV10": 1.82, "rev-vdW-DF2": 1.78, "optB88-vdW": 1.65, "HSE06-D3(BJ)": 1.81, "ωB97M-V": 1.82, "spread": "0.17 eV (9%)"}, "reaction_energy_with_the_by_product_in_the_gas_eV": {"r²SCAN+rVV10": 0.86, "rev-vdW-DF2": 0.87, "optB88-vdW": 0.75, "HSE06-D3(BJ)": 0.7, "ωB97M-V": 0.66, "spread": "0.21 eV (24%)"}, "the_same_with_the_product_settled_to_a_lower_form_which_the_rates_do_not_use_eV": {"r²SCAN+rVV10": 0.45, "rev-vdW-DF2": 0.44, "optB88-vdW": 0.33, "HSE06-D3(BJ)": 0.28, "ωB97M-V": 0.3, "spread": "0.17 eV (38%)"}, "desorption_barrier_of_the_by_product_eV": {"r²SCAN+rVV10": 0.53, "rev-vdW-DF2": 0.45, "optB88-vdW": 0.51, "HSE06-D3(BJ)": 0.46, "ωB97M-V": 0.47, "spread": "0.08 eV (15%)"}, "vibrations": "calculated", "log10_prefactor_per_second_at_400_C": 11.6}, "log10_rate_of_the_fastest_reaction_per_site_per_second": {"r²SCAN+rVV10": [-18.2, -14.2, -11.6], "rev-vdW-DF2": [-17.7, -13.8, -11.3], "optB88-vdW": [-16.6, -12.9, -10.5], "HSE06-D3(BJ)": [-18.0, -14.1, -11.5], "ωB97M-V": [-18.2, -14.2, -11.6], "spread": [1.6, 1.3, 1.1]}, "other_reactions": [{"equation": "aniline → NHPh* + H*, by N–H scission, opening one of the face's Si–N bonds", "r²SCAN+rVV10": {"reaction_energy_eV": 1.03}, "notes_on_the_results": {"doubts": ["At 400 °C its product mostly falls back."]}}]}}, "inhibitor_layers": {"Mo(110)": {"form": "a layer of C₆H₆N from aniline, held by N–Mo and C–Mo bonds (aniline → C₆H₆N* + ½ H₂)", "molecules_in_the_cell": 4, "molecules_per_nm2": 2.6, "height_Å": 2.8, "bonds_to_the_face": {"N–Mo": {"for_each_molecule": 2.2, "mean_Å": 2.29}, "C–Mo": {"for_each_molecule": 9.5, "mean_Å": 2.43}}, "share_of_the_face_hidden_from_above": 0.93, "widest_opening_from_above_Å": 1.1, "widest_opening_with_one_missing_Å": 4.7, "energy_of_adding_the_first_eV": {"r²SCAN+rVV10": -3.3, "rev-vdW-DF2": -3.06, "optB88-vdW": -2.84, "spread": "0.46 eV (14%)"}, "loss_by_H₂": {"equation": "C₆H₆N* + H₂ → aniline + H*", "doubts": ["Some of these results are doubtful; see the notes after them."], "top_eV": {"r²SCAN+rVV10": 1.12, "rev-vdW-DF2": 1.14, "optB88-vdW": 1.23, "spread": "0.11 eV (10%)"}, "note": "In r²SCAN+rVV10 its top is crossed far faster than this, and the rate is set by the escape of what leaves.", "reaction_energy_with_the_by_product_adsorbed_eV": {"r²SCAN+rVV10": -0.27, "rev-vdW-DF2": -0.11, "optB88-vdW": -0.04, "spread": "0.23 eV (85%)"}, "reaction_energy_with_the_by_product_in_the_gas_eV": {"r²SCAN+rVV10": 2.42, "rev-vdW-DF2": 2.2, "optB88-vdW": 2.02, "spread": "0.40 eV (17%)"}, "the_same_with_the_product_settled_to_a_lower_form_which_the_rates_do_not_use_eV": {"r²SCAN+rVV10": 2.03, "rev-vdW-DF2": 1.83, "optB88-vdW": 1.66, "spread": "0.37 eV (18%)"}, "vibrations": "calculated", "notes_on_the_results": {"doubts": ["A stretch of its way has no located saddle, and a higher one may lie there.", "One of its bonds parts where no saddle was located, so its saddle is that of another stage.", "The layer is crowded, in that its weakest molecule gains 0.5 eV less than a lone one in r²SCAN+rVV10. Any one molecule's loss can relieve that, so a fast loss may only thin the layer."]}}}, "hydroxylated Si₃N₄": {"no_layer": "No layer was built, since by r²SCAN+rVV10 the whole molecule leaves within a second even at 100 °C, and no reaction that was found would leave a lasting product within an hour at 1 kPa and up to 400 °C."}}, "precursor_on_a_full_layer": {"Mo(110)": {"cell": "1.54 nm², with 140 atoms in the slab and its layer, 2×2 k-points and a cutoff of 510 eV", "doubts": ["Some of these results are doubtful; see the notes after them."], "whole_molecule": {"held_by": "the charge that it has traded with the surface, with hydrogen bonding of its Cl to an inhibitor's H", "shortest_distances_Å": {"its Cl to an inhibitor's H": 2.27}, "height_of_its_Mo_above_the_undisturbed_layer's_highest_heavy_atom_Å": 3.3, "bader_charge_of_the_bound_molecule_e": -0.88, "binding_energy_eV": {"r²SCAN+rVV10": -2.32, "rev-vdW-DF2": -1.84, "optB88-vdW": -2.09, "spread": "0.48 eV (21%)"}, "vibrations": "estimated", "desorption": {"log10_prefactor_per_second_at_400_C": 16.8, "log10_rate_constant_per_second": {"r²SCAN+rVV10": [-4.1, 0.6, 3.5], "rev-vdW-DF2": [0.5, 4.1, 6.4], "optB88-vdW": [-2.0, 2.3, 4.9], "spread": [4.6, 3.5, 2.9]}}}, "fastest_reaction_by_r²SCAN+rVV10_at_400_C": {"equation": "[C₆H₅N]H* + MoCl₅ → [C₆H₅N]MoCl₄* + HCl, where the inhibitor's group is in square brackets", "sort": "an attack at the inhibitor's own N–H", "lengths_at_its_top_Å": {"N–H, parting": 1.53, "H–Cl, forming": 1.43, "Mo–N, forming": 1.88}, "barrier_eV": {"r²SCAN+rVV10": 1.76, "rev-vdW-DF2": 1.5, "optB88-vdW": 1.49, "spread": "0.27 eV (15%)"}, "reaction_energy_with_the_by_product_in_the_gas_eV": {"r²SCAN+rVV10": -0.73, "rev-vdW-DF2": -0.54, "optB88-vdW": -0.74, "spread": "0.20 eV (27%)"}, "desorption_barrier_of_the_by_product_eV": {"r²SCAN+rVV10": 0.6, "rev-vdW-DF2": 0.57, "optB88-vdW": 0.63, "spread": "0.06 eV (10%)"}, "vibrations": "estimated", "log10_prefactor_per_second_at_400_C": 12.0}, "note_on_the_rates": "They take the molecule to wait as the bound ion, whose coverage isn't known. An empty site's rate, which is an upper limit, has a log10 of 2.3 at 400 °C in r²SCAN+rVV10.", "log10_rate_of_the_fastest_reaction_per_site_per_second": {"r²SCAN+rVV10": [-1.2, 1.1], "rev-vdW-DF2": [-2.4, 0.5, 0.4], "optB88-vdW": [-2.3, 2.0]}, "notes_on_the_results": {"doubts": ["The bound precursor is partly or wholly an ion, with no bond to the face or the layer. Such ions repel, so this binding holds only for about one to a cell, and doesn't show that they would fill the sites. No hybrid checked that transfer of charge, which semilocal functionals tend to overstate."]}}}, "precursor_on_a_layer_with_one_molecule_missing": {"Mo(110)": {"cell": "1.54 nm², with 127 atoms in the slab and its layer, 2×2 k-points and a cutoff of 510 eV", "not_searched": ["No further reaction was searched, since in the learned potential the precursor reacts freely with the face itself."], "whole_molecule": {"held_by": "bonding of its Mo to the face's Mo and bonding of its Cl to the face's Mo", "shortest_distances_Å": {"its Cl to the face's Mo": 2.48, "its Mo to the face's Mo": 2.53}, "height_of_its_Mo_above_the_undisturbed_layer's_highest_heavy_atom_Å": -0.2, "bader_charge_of_the_bound_molecule_e": -2.05, "binding_energy_eV": {"r²SCAN+rVV10": -6.45, "rev-vdW-DF2": -5.9, "optB88-vdW": -5.85, "spread": "0.60 eV (9%)"}, "vibrations": "estimated", "desorption": {"log10_prefactor_per_second_at_400_C": 18.1, "log10_rate_constant_per_second": {"r²SCAN+rVV10": [-42.8, -29.2, -20.6], "rev-vdW-DF2": [-37.5, -25.1, -17.2], "optB88-vdW": [-37.0, -24.7, -16.9], "spread": [5.8, 4.5, 3.7]}}}, "fastest_reaction_by_r²SCAN+rVV10_at_400_C": {"equation": "MoCl₅ → MoCl₄* + Cl*", "doubts": ["Some of these results are doubtful; see the notes after them."], "sort": "scission of its Mo–Cl bond", "reaction_energy_eV": {"r²SCAN+rVV10": -6.49, "rev-vdW-DF2": -5.87, "optB88-vdW": -5.77, "spread": "0.72 eV (11%)"}, "vibrations": "from the clean face and estimated", "notes_on_the_results": {"doubts": ["No barrier was found on the path to its product, so its rate is an upper limit.", "That nothing hinders its way from the gas is the learned potential's finding alone."]}}, "log10_rate_of_the_fastest_reaction_per_site_per_second": {"r²SCAN+rVV10": [4.1, 4.1, 4.0], "rev-vdW-DF2": [4.1, 4.1, 4.0], "optB88-vdW": [4.1, 4.1, 4.0], "spread": [0.0, 0.0, 0.0]}}}, "comparison": {"about": "These are calculated steps on ideal slabs, and no forecast of whether or where a film grows, even where the methods agree. A rule that we built on such steps called 22 of 50 published cases of selective deposition rightly (44%), where always saying “no selectivity” gets 25. What follows comes from the same states as the rates above. The precursor's uptake is how often an empty site gains it for at least a second. Where the bound molecule stays that long, every collision is assumed to count, less any that a calculated saddle before that state turns back. Otherwise it's the collisions times the chance of its likeliest reaction that leaves its central atom there. It has a range where a product can fall back or carry that atom off, or where the whole molecule, if it ignored its neighbours, would fill most sites but leaves within a second, as the further step that uses that state up takes a second or no time. Where r²SCAN+rVV10 has a by-product leave within that second, its calculated exit is the further step, and gives no range. By our own criterion the inhibitor stays where a lone molecule takes the layer's form within 100 s at 100 Pa, and then can't return to the gas within a second. A form that loses an H to a metal, or an acidic one to a bare metallic nitride's N or a metal's adsorbed O (whose hop to the metal is assumed), stays instead unless it's over 0.2 eV uphill in free energy, with that H adsorbed or gone as H₂ at 0.1 Pa, and always where we lack the H's energy. The layer is then taken to be complete, unless heat removes one of its molecules, or takes one over the top of a scission on a metal (other than a β hydrogen's), within a second, which may only thin it, and the precursor then has no rate. Nor has it where a form that wouldn't last crosses such a top, or loses one of two fragments other than H, sooner than it returns to the gas. Otherwise, where no form stays the surface is taken to be clean, though a few molecules may still break there, and where only another form does, whose layer wasn't calculated, the precursor has no rate. A layer is full by our own cut-off on what a further molecule gains, and a missing molecule's site is as it was before the inhibitor came. Further bonds, cross-links and reactions of a molecule's leftover ligands are left out, and only a few sorts of loss were searched. A form that has given off a by-product is assumed not to return, though on a hydroxylated oxide it might, by taking a neighbouring OH's proton.", "the_inhibitor's_fate": {"Mo(110)": {"note": "These leave out its decomposition, which has no calculated rate.", "r²SCAN+rVV10": ["stays unless it decomposes", "stays unless it decomposes", "stays unless it decomposes"], "rev-vdW-DF2": ["stays unless it decomposes", "stays unless it decomposes", "stays unless it decomposes"], "optB88-vdW": ["stays unless it decomposes", "stays unless it decomposes", "stays unless it decomposes"]}, "hydroxylated Si₃N₄": {"r²SCAN+rVV10": ["reacts too slowly to stay", "reacts too slowly to stay", "reacts too slowly to stay"], "rev-vdW-DF2": ["reacts too slowly to stay", "reacts too slowly to stay", "reacts too slowly to stay"], "optB88-vdW": ["reacts too slowly to stay", "reacts too slowly to stay", "reacts too slowly to stay"], "HSE06-D3(BJ)": ["reacts too slowly to stay", "reacts too slowly to stay", "reacts too slowly to stay"], "ωB97M-V": ["reacts too slowly to stay", "reacts too slowly to stay", "reacts too slowly to stay"]}}, "log10_of_the_precursor's_uptake_on_Mo(110)_over_that_on_hydroxylated Si₃N₄": {"without the inhibitor": {"r²SCAN+rVV10": [0.6, 1.4, 1.9], "rev-vdW-DF2": [1.7, 2.3, 2.7], "optB88-vdW": [0.2, 1.5]}}, "at_400_C": {"the inhibitor": "By r²SCAN+rVV10, on Mo(110) the inhibitor stays unless it decomposes, and on hydroxylated Si₃N₄ it reacts too slowly to stay. On Mo(110) no rate is given for the layer's loss by heat. The film's own surface is like Mo(110), so in this model further doses of the inhibitor would fare on the film as they do there.", "without the inhibitor": "By r²SCAN+rVV10, on Mo(110) the precursor binds by 6.8 eV and stays, and is assumed to be taken up at every collision, which is an upper limit, as any barrier on its way in is left out. On hydroxylated Si₃N₄ the precursor is taken up by reacting (O–H* + MoCl₅ → O–MoCl₄* + HCl), at very roughly 10^3 s⁻¹. On hydroxylated Si₃N₄ the top is approximate, so the rate is rough. Its calculated uptake is at least tenfold faster on Mo(110) by r²SCAN+rVV10 and rev-vdW-DF2, but within tenfold on the two by optB88-vdW. It's over 1 s⁻¹ on both by all 3 methods."}}, "run_times": {"about": "Measured hours of all the calculations that this pair draws on, most of which other records share. A card is a GPU.", "programs": ["dft", "dft", "PET-MAD-S 1.6.0", "simple-dftd3 1.7"], "r²SCAN+rVV10": {"core_hours": 1126.92, "card_hours": 0.94}, "rev-vdW-DF2": {"core_hours": 101.56}, "optB88-vdW": {"core_hours": 101.83}, "HSE06-D3(BJ)": {"core_hours": 4.46, "card_hours": 0.08}, "ωB97M-V": {"core_hours": 0.2, "card_hours": 0.09}, "searches, and other runs": {"core_hours": 381.66, "card_hours": 0.24}}}